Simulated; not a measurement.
{"material": "amorphous Ge₂₆P₁₄Si₇Te₅₃", "family": "selector and phase-change alloys", "design": {"base": "Te", "second": "Ge", "second_percent": 26, "third": "Si", "third_percent": 7, "fourth": "P", "fourth_percent": 14}, "nominal_atomic_percent": {"Ge": 26.0, "P": 14.0, "Si": 7.0, "Te": 53.0}, "method": "One cell of this glass, which learned potentials quenched from the melt and DFT then relaxed. One cell's values scatter about the glass's. The melts were cooled under a load, which was chosen to bring six trial glasses near their measured densities. So fast a quench leaves more disorder than a real glass has, and the composition may really crystallise or unmix. VASP then calculated the cells in r²SCAN+rVV10 at one k-point, without spin. A cell counts as relaxed if no force is over 0.15 eV/Å. A learned potential proposes how the ions follow a strain or a field, and directions in which it slides are pinned. That can leave one cell's modulus a fifth too high. The moduli are Voigt's averages, an upper bound. Neighbours are counted within 0.4 Å of the sum of their covalent radii but not across four-membered rings, and their means are over the atoms. The mean bond length averages each kind of bond's median. The formation energy is from the elements' crystals and molecules, whose runs had their own cutoff and k-meshes, with no correction. The electrons' responses are plain r²SCAN's. The spectrum is of independent electrons on a finer mesh, with the empty bands raised by HSE06's shift. Tauc's line is fitted where α is 100,000 to 400,000 per cm. The index is at 1550 nm, from that spectrum alone. The index leaves out the defects' absorption, below the Tauc gap or under 0.25 eV in r²SCAN. A nearly gapless cell's index can be a fifth from the others'.", "check_against_measurements": {"summary": "Against measurements on chalcogenide films and glasses, this method's mean error, and its root-mean-square error in a change, were: density 3% low and 4% (32 cases, and 1 with no value); Young's modulus 14% low and 20% (32 cases); index 7% high and 11% (18 cases); dielectric constant κ 4% high and 24% (8 cases, and 2 with no value); Tauc gap 22% low and 29% (27 cases). Over amorphous materials of all sorts, they were 1% high and 2% for 50 bond lengths, and 1% high and 13% for 53 coordination numbers. Between like materials the Tauc gap did no better than predicting no change. There were too few cases to judge dielectric constant κ. No formation energy or thermal conductivity was compared.", "properties": {"density": {"bar": "met", "least_change_taken_as_resolved": "10%"}, "Young's modulus": {"bar": "missed, with an error in a change of 20%, against a bar of 13% and 44% for predicting no change", "least_change_taken_as_resolved": "22%"}, "refractive index": {"bar": "missed, with an error in a change of 11%, against a bar of 3.5% and 22% for predicting no change", "least_change_taken_as_resolved": "13%"}, "mean bond length": {"bar": "missed, with an error in a change of 2.7% among films, against a bar of 2% and 22% for predicting no change", "least_change_taken_as_resolved": "4%"}, "mean coordination number": {"bar": "missed, with an error in a change of 13% (15% among films), against a bar of 10% and 69% for predicting no change", "least_change_taken_as_resolved": "17%"}}, "failed": {"Tauc gap, between like materials": "an error in a change of 29%, against a bar of 9% and 24% for predicting no change"}}, "atoms_in_the_cell": {"Ge": 26, "P": 14, "Si": 7, "Te": 53}, "density_g_per_cm3": 4.935, "youngs_modulus_gpa": 25.085, "mean_coordination": 2.8, "mean_bond_length_angstrom": 2.605, "formation_energy_ev_per_atom": 0.073, "static_dielectric_constant": 25.073, "refractive_index": 4.205, "tauc_gap_ev": 0.581, "bulk_modulus_gpa": 16.815, "shear_modulus_gpa": 10.023, "electronic_dielectric_constant": 14.043, "hse06_gap_between_levels_at_gamma_ev": 0.816, "failures": [], "structure_from_the_learned_potential": {"cubic_cell_side_angstrom": 14.515, "positions_angstrom": {"Ge": [[11.409, 6.97, 1.757], [13.679, 5.189, 3.65], [5.857, 1.211, 1.941], [0.526, 11.329, 3.688], [3.292, 12.603, 1.74], [11.844, 13.894, 0.947], [12.894, 2.731, 7.009], [14.381, 9.008, 0.377], [9.49, 6.9, 8.017], [2.574, 9.786, 5.857], [4.989, 3.529, 5.676], [1.725, 2.337, 5.633], [2.148, 13.704, 12.04], [10.231, 11.675, 9.349], [6.535, 7.518, 5.261], [1.76, 13.127, 6.944], [14.183, 5.012, 14.195], [3.171, 3.009, 12.428], [7.587, 12.358, 1.621], [9.953, 0.387, 6.655], [11.631, 6.65, 6.78], [2.735, 6.869, 13.155], [8.99, 7.88, 2.049], [1.498, 6.057, 5.438], [8.414, 0.665, 13.302], [6.751, 4.847, 2.424]], "P": [[3.368, 4.769, 4.391], [1.758, 4.27, 6.998], [8.539, 6.681, 14.499], [13.89, 0.905, 10.909], [13.824, 3.049, 11.642], [13.114, 7.528, 3.274], [13.039, 10.821, 2.518], [4.819, 12.851, 10.861], [0.825, 3.097, 13.275], [14.327, 14.176, 12.659], [8.155, 12.995, 12.463], [14.373, 4.349, 8.092], [5.812, 10.683, 13.886], [8.233, 4.495, 0.271]], "Si": [[6.44, 4.22, 13.382], [6.83, 7.559, 13.382], [0.576, 1.051, 14.258], [3.795, 11.445, 9.327], [7.05, 13.185, 10.463], [0.815, 3.601, 10.032], [4.519, 10.931, 12.069]], "Te": [[12.148, 4.439, 1.295], [11.837, 9.561, 9.469], [10.411, 10.192, 1.234], [11.206, 4.315, 9.581], [1.543, 1.226, 9.53], [1.238, 6.518, 1.064], [10.149, 7.631, 10.456], [0.709, 8.693, 12.261], [4.402, 9.16, 10.265], [10.449, 1.166, 4.301], [13.893, 6.892, 8.073], [8.536, 6.031, 4.018], [6.945, 9.508, 2.997], [10.693, 1.672, 12.59], [4.284, 11.661, 6.807], [6.254, 1.863, 12.475], [4.205, 4.437, 0.036], [14.121, 0.855, 5.617], [11.213, 1.631, 8.747], [1.37, 12.016, 9.588], [11.556, 8.541, 4.991], [11.406, 12.768, 7.288], [5.852, 5.325, 7.301], [7.842, 9.737, 12.716], [10.555, 12.688, 11.774], [6.89, 2.694, 4.077], [11.873, 8.357, 14.041], [7.149, 0.992, 9.383], [13.632, 1.273, 1.723], [2.342, 2.899, 3.106], [9.109, 11.462, 3.708], [3.925, 1.297, 6.579], [11.548, 4.387, 5.394], [4.583, 6.459, 3.111], [3.196, 7.574, 6.978], [2.327, 11.218, 13.276], [2.596, 9.708, 3.238], [13.617, 6.207, 11.949], [0.175, 10.892, 6.311], [1.792, 13.616, 3.775], [4.736, 8.432, 0.096], [6.426, 5.958, 11.515], [8.531, 0.583, 1.397], [5.563, 13.337, 3.205], [2.76, 5.044, 10.589], [13.762, 11.992, 0.415], [3.012, 0.436, 0.098], [11.842, 12.925, 3.535], [7.384, 0.092, 6.778], [8.523, 4.506, 8.232], [9.833, 4.282, 12.653], [8.41, 8.846, 6.822], [7.705, 11.257, 9.006]]}}, "structure_relaxed_by_dft": {"cubic_cell_side_angstrom": 14.617, "positions_angstrom": {"Ge": [[11.574, 6.874, 1.765], [14.129, 5.522, 3.792], [5.883, 1.278, 1.86], [0.49, 11.653, 3.74], [3.326, 12.667, 1.852], [11.98, 13.896, 0.872], [13.134, 2.793, 7.148], [14.546, 8.904, 0.316], [9.646, 7.053, 8.01], [2.447, 10.021, 5.977], [4.957, 3.746, 5.582], [1.716, 2.522, 5.677], [2.047, 13.456, 12.161], [10.218, 11.894, 9.395], [6.615, 7.615, 5.222], [1.631, 13.274, 7.284], [14.242, 4.84, 14.255], [3.186, 2.986, 12.58], [7.622, 12.377, 1.577], [10.001, 0.551, 6.655], [11.869, 6.895, 6.844], [2.809, 6.745, 13.186], [9.197, 7.858, 2.059], [0.895, 6.47, 5.902], [8.409, 0.638, 13.374], [6.758, 5.022, 2.377]], "P": [[3.245, 4.952, 4.475], [1.596, 4.472, 7.009], [8.649, 6.658, 0.0], [14.282, 0.646, 10.93], [14.096, 2.764, 11.573], [13.201, 7.667, 3.247], [13.108, 10.966, 2.642], [4.732, 12.831, 10.966], [0.807, 2.951, 13.324], [14.344, 14.105, 12.763], [8.035, 13.054, 12.568], [14.544, 4.197, 8.342], [5.886, 10.718, 13.942], [8.324, 4.486, 0.272]], "Si": [[6.51, 4.215, 13.521], [6.937, 7.542, 13.524], [0.592, 0.889, 14.321], [3.783, 11.419, 9.414], [6.963, 13.228, 10.553], [1.046, 3.242, 9.988], [4.571, 10.875, 12.141]], "Te": [[12.206, 4.345, 1.28], [11.818, 9.801, 9.442], [10.567, 10.298, 1.177], [11.206, 4.452, 9.656], [2.127, 0.937, 9.95], [1.268, 6.352, 0.962], [10.2, 7.828, 10.469], [0.671, 8.503, 12.303], [4.511, 9.145, 10.283], [10.438, 1.364, 4.329], [14.106, 7.52, 7.963], [8.603, 6.08, 4.047], [7.092, 9.59, 2.824], [10.699, 1.597, 12.59], [4.2, 11.884, 6.924], [6.215, 1.844, 12.65], [4.279, 4.472, 0.081], [14.268, 0.941, 5.711], [11.345, 1.802, 8.829], [1.291, 11.751, 9.678], [11.56, 8.641, 4.894], [11.447, 13.051, 7.347], [5.926, 5.545, 7.204], [7.93, 9.723, 12.865], [10.418, 12.678, 11.937], [6.839, 2.846, 3.981], [11.976, 8.312, 14.164], [7.085, 0.981, 9.529], [13.795, 1.154, 1.713], [2.398, 2.98, 3.166], [9.155, 11.44, 3.645], [3.953, 1.623, 6.783], [12.007, 4.592, 5.475], [4.555, 6.546, 3.19], [3.058, 7.771, 7.001], [2.354, 10.994, 13.38], [2.446, 9.846, 3.397], [13.697, 6.059, 12.0], [0.049, 11.121, 6.355], [1.975, 13.813, 3.88], [4.825, 8.493, 0.058], [6.48, 5.945, 11.643], [8.584, 0.623, 1.353], [5.629, 13.499, 3.155], [2.8, 4.92, 10.642], [13.888, 11.904, 0.445], [3.055, 0.258, 14.617], [11.894, 13.047, 3.519], [7.449, 0.289, 6.867], [8.559, 4.682, 8.258], [9.837, 4.218, 12.701], [8.481, 8.981, 6.806], [7.703, 11.365, 9.043]]}}, "run_times": ["melt and quench on a learned NEP in LAMMPS, and an anneal on PET-MAD-S 1.6, 6 runs (100 atoms): 821 to 854 s each on 4 vCPUs (AMD EPYC).", "r²SCAN+rVV10 relaxation in VASP, 6 runs (100 atoms): 375 to 1,421 s each on 16 vCPUs (AMD EPYC, Intel Xeon).", "r²SCAN response to a field in VASP, 4 runs (100 atoms): 1,414 to 5,012 s each on 16 vCPUs (AMD EPYC, Intel Xeon).", "r²SCAN+rVV10 force constants in VASP, 4 runs (100 atoms): 513 to 748 s each on 16 vCPUs (AMD EPYC, Intel Xeon).", "r²SCAN+rVV10 elastic constants in VASP, 6 runs (100 atoms): 1,101 to 2,002 s each on 16 vCPUs (AMD EPYC, Intel Xeon).", "HSE06 levels in VASP, 4 runs (100 atoms): 143 to 168 s each on 16 vCPUs (AMD EPYC).", "r²SCAN optical spectrum in VASP, 4 runs (100 atoms): 485 to 757 s each on 16 vCPUs (AMD EPYC, Intel Xeon)."]}